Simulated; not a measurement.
{"formula": "LaCrMnC2", "space_group": "I-4m2", "property": "Bader charges", "method": {"name": "r²SCAN, with Bader's analysis of the density", "program": "our DFT code", "known_error": "In our tests on over 100 crystals, our DFT code's and VASP's mean charges of an element differed by 0.01 e in the median, and by about 0.3 e at most, in perchlorates, where our DFT code's match a calculation with all the electrons."}, "notes": ["A Bader charge is not an oxidation state: in a salt it's usually smaller, and in an alloy it also counts how the atoms share the space.", "Our own script averages the atoms' charges, and gives any maximum of the density on a bond between two like atoms of a non-metal or metalloid to those atoms.", "Electrons between the atoms, as in an electride, count as an atom's unless the density has a maximum there.", "The remaining notes are on the crystal's structure and ground state.", "r²SCAN puts the magnetic metals Cr, Fe and Co too low in energy beside many of their compounds, so one that has been made can seem unstable, most of all where that element is among its competing phases.", "r²SCAN can give a metal moments that are too large, or that the real one lacks, and can choose the wrong order."], "caution": "The crystal's structure or ground state is in some doubt; see the notes after the results.", "structure": {"cell": {"a": 3.436, "c": 11.14}, "sites": [["La", "2a", 0, 0, 0], ["Cr", "2c", 0, 0.5, 0.25], ["Mn", "2d", 0, 0.5, 0.75], ["C", "4e", 0, 0, 0.3474]], "relaxed_in": "r²SCAN", "starting_structure": "a calculated one from the Alexandria database"}, "values": {"mean_charges_e": {"La": 1.52, "Cr": 1.01, "Mn": 0.75, "C": -1.64}, "mean_basin_volumes_Å3": {"La": 20.2, "Cr": 9.2, "Mn": 9.8, "C": 13.3}}, "ground_state": {"method": "r²SCAN", "program": "our DFT code", "energy_above_hull_meV_per_atom": 92, "magnetic_order": "ferrimagnetic"}, "notes_on_the_results": {"notes": ["The remaining notes are on the crystal's structure and ground state.", "Against the structure on which the magnetic orders were first compared, the lowest one's relaxation strains the crystal by up to 1.6% and shifts atoms by up to 0.07 Å."]}, "run_times": {"this_property": ["Our DFT code, r²SCAN single point with Bader charges (5 atoms, 1,568 k-points, spin-polarised): 74 s on 4 vCPUs (AMD EPYC)."]}}